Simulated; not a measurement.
{"formula": "Zr2TiAu", "space_group": "Ama2", "property": "plasma frequency and Fermi velocity", "method": {"name": "r²SCAN", "program": "The DFT code and BoltzTraP2 26.3.1", "known_error": "In our tests on 28 metals, its plasma frequencies missed the measured ones by 13% in the median and were mostly too high, most of all in the magnets Fe and FeSn, at 1.7 and 2.6 times the measured."}, "notes": ["BoltzTraP2 interpolated the bands from 765 irreducible k-points. The sums over the Fermi surface are at 300 K, without spin–orbit coupling. The plasma frequency is Drude's, unscreened. All electrons are taken to have one mean free path λ, which isn't calculated. Correlations that make electrons heavier are left out.", "These are the figures of the magnetic order that is given, and can change much with that order.", "The remaining notes are on the crystal's structure and ground state.", "r²SCAN can give a metal moments that are too large, or that the real one lacks, and can choose the wrong order."], "structure": {"cell": {"a": 5.393, "b": 7.634, "c": 7.588}, "sites": [["Zr", "4a", 0, 0, 0], ["Zr", "4b", 0.25, 0.1254, 0.3874], ["Ti", "4b", 0.25, 0.3771, 0.1354], ["Au", "4b", 0.25, 0.2519, 0.7573]], "relaxed_in": "r²SCAN", "starting_structure": "a calculated one from the Open Quantum Materials Database"}, "values": {"plasma_frequency_eV": 2.57, "rms_fermi_velocity_1e5_m_per_s": 2.31, "resistivity_times_mean_free_path_1e-16_ohm_m2": 18.7, "lowest_plasma_frequency_eV": 2.36, "highest_plasma_frequency_eV": 2.68, "resistivity_times_mean_free_path_along_best_axis_1e-16_ohm_m2": 17.4, "resistivity_times_mean_free_path_along_worst_axis_1e-16_ohm_m2": 20.8}, "ground_state": {"method": "r²SCAN", "program": "dft", "energy_above_hull_meV_per_atom": 28, "magnetic_order": "antiferromagnetic"}, "notes_on_the_results": {"notes": ["The plasma frequency is 2.68 eV along c, 2.67 along a and 2.36 along b, with a root mean square of 2.57. On their own k-mesh, these sums have 0.93 states per eV and atom at the Fermi level.", "The resistivity times λ is 17.4 × 10⁻¹⁶ Ω m² along c, 18.2 along a and 20.8 along b, with a harmonic mean of 18.7."]}, "run_times": {"this_property": ["r²SCAN single point with band energies, 8 runs (16 atoms, 300 k-points, spin-polarised): from 67 s (bands at 54 k-points) to 3.2 min (bands at 320 k-points) on 16 vCPUs (AMD EPYC), summing to 16 min.", "BoltzTraP2, band interpolation and Boltzmann transport, 4 runs (16 atoms, 24 bands): from 5 s (54 irreducible k-points) to 11 s (765 irreducible k-points) on 4 vCPUs (Intel Xeon), summing to 28 s.", "Together these used 4.4 vCPU-hours."]}}